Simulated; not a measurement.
{"fragment": "CH3CH(CH3)NH", "formula": "C3H8N", "face": "NiAl(100)", "about": "Part of a network of reactions for the thermal atomic layer deposition of NiAl on itself. The slab was cut from the crystal at rev-vdW-DF2's lattice (a = 2.881 Å), and is 8.6 Å thick, with its lowest 57% of atoms held and Al outermost. In rev-vdW-DF2 its surface energy is 26% above that of the lowest face that was tried, (110), at chemical potentials midway between those of the film's equilibria with its two neighbouring solids. In rev-vdW-DF2's tests of this slab with Cl, CO and an adatom, a finer k-mesh than the energies' moved an energy of adsorption by up to 0.02 eV (1.4%), a wider cell (where the site was the same) by 0.007 eV (0.4%), and more held layers by 0.03 eV (1.9%), where the percentages are of those energies' mean size.", "method": "Plane-wave PAW DFT. rev-vdW-DF2 made the structures and vibrations, from starts that learned potentials proposed, and r²SCAN+rVV10, optB88-vdW and RPBE are single points on those structures. optB88-vdW is close kin to rev-vdW-DF2, so their agreement shows little, and RPBE has no dispersion, so it binds large fragments too weakly. A star marks what is adsorbed. Each fragment is alone in its cell on a clean face, where a film that grows is crowded and rough. Energies are electronic, with no zero-point energy unless they say so. The slab is Al48Ni36, with its lowest 48 atoms held, in a cell of 1.00 nm² by 27.5 Å, with a dipole correction. Its k-mesh is 2×2 shifted for structures and 3×3 shifted for energies, which are extrapolated from a Gaussian smearing of 0.2 eV. Each energy had a search for lower electronic states. rev-vdW-DF2's also tested for a magnet, and the other methods have spin only where it found one. Free molecules and solids were relaxed in rev-vdW-DF2 too, in cells and meshes of their own, and each method has one cutoff for them and the slab. Atoms count as bonded within 1.22 times the sum of their covalent radii plus 0.1 Å, and hollows of different stacking aren't told apart. Wavenumbers are with the slab held still, so by the reduced mass the stretch of a bond to one of its atoms is too low, by up to about half where that atom is much the lighter.", "search": "The learned potential PET-MAD relaxed 112 starts, which were made by docking it at random sites. It then tried 64 changes to the lowest. Another learned potential relaxed 144 more starts. DFT relaxed 2 of the proposed structures.", "known_errors": ["Against 9 binding energies of H, O and small molecules on Ru, Rh and Ir, derived from measurements, the mean absolute error was 0.33 eV (29% of the mean size) in rev-vdW-DF2, 0.49 (43%) in r²SCAN+rVV10, 0.33 (29%) in optB88-vdW and 0.29 (25%) in RPBE. In rev-vdW-DF2, all of them were too strong. RPBE's error is mostly that of NH₃ and two alkanes, which it binds too weakly or not at all. In rev-vdW-DF2, 7 differences between them of over 0.2 eV (0.61 on average) were 25% off, and 100% had the right sign. So rev-vdW-DF2 missed our pass mark (0.2 eV and 25%, with differences under 50% off and 85% right in sign). Trends between faces are barely tested. No measured case had a halogen, a precursor or a large ligand, or was on Mo or a compound.", "A random 75 early fragments were searched again, about three times as hard and from another seed. In rev-vdW-DF2 that found a state over 0.1 eV lower (3% of a mean formation energy) in 6 of them, by at most 0.8 eV. The larger ones among them had had about 50 to 65 starts on PET-MAD, where later ones have 112."], "first_starts_that_became_something_else_on_PET-MAD": {"CH3C(CH3)NH* + H*": 1}, "formation_energy_eV": {"reaction": "3 CH4(g) + NH3(g) → CH3CH(CH3)NH* + 3.5 H2(g)", "rev-vdW-DF2": 0.12, "r²SCAN+rVV10": 0.28, "optB88-vdW": 0.01, "RPBE": 1.36, "range": "1.35 eV, 305% of their mean size (0.27 eV without RPBE)", "signs": "too near zero to tell"}, "in_rev-vdW-DF2": {"bonded": "N to 2 Al", "bonds_to_the_slab_Å": {"N11–Al(s)": [2.01, 2.01]}, "own_bonds_Å": {"C1–C5": 1.53, "C5–C7": 1.53, "C5–N11": 1.49}, "bader_charge_e": -0.92, "bader_charges_e": {"C1": 0.02, "C5": 0.32, "C7": 0.02, "N11": -1.54}, "work_function_eV": {"clean": 4.22, "with_it": 3.66}, "largest_move_of_a_slab_atom_Å": 0.16, "wavenumbers_cm-1": "52 62 68 193 211 232 236 310 398 515 553 818 842 903 927 934 1058 1122 1139 1250 1306 1336 1350 1370 1424 1433 1445 1448 2862 2920 2923 2984 2986 3005 3011 3219", "poses_and_their_eV_above_it_on_the_structures_mesh": [["N to 2 Al", 0.0], ["N to 2 Al", 0.26]], "structure_Å": "C1 0.00 0.00 3.57; H2 0.33 0.86 2.97; H3 0.90 -0.53 3.94; H4 -0.55 0.39 4.44; C5 -0.88 -0.94 2.76; H6 -1.75 -0.37 2.38; C7 -1.39 -2.12 3.58; H8 -2.05 -2.76 2.98; H9 -0.55 -2.73 3.94; H10 -1.97 -1.77 4.45; N11 -0.15 -1.42 1.55; H12 0.67 -1.97 1.88; Al(s) 0.51 -0.24 0.07; Al(s) -0.99 -2.49 0.07"}, "run_times": ["a search for a fragment's poses with the learned potential PET-MAD (96 atoms): 555 s on 16 vCPUs (AMD EPYC).", "relaxations with a learned potential, and not DFT (96 atoms): 26 s on one shared H100.", "rev-vdW-DF2 relaxation of a slab, 3 runs (84 to 96 atoms): 53 to 231 s each on 16 vCPUs (AMD EPYC, Intel Xeon).", "rev-vdW-DF2 single point on a slab, with a search for lower electronic states, 3 runs (84 to 96 atoms): 37 to 256 s each on 16 vCPUs (AMD EPYC, Intel Xeon).", "r²SCAN+rVV10 single point on a slab, with a search for lower electronic states, 2 runs (84 to 96 atoms): 130 to 303 s each on 16 vCPUs (AMD EPYC, Intel Xeon).", "optB88-vdW single point on a slab, with a search for lower electronic states, 2 runs (84 to 96 atoms): 73 to 77 s each on 16 vCPUs (AMD EPYC, Intel Xeon).", "RPBE single point on a slab, with a search for lower electronic states, 2 runs (84 to 96 atoms): 44 to 118 s each on 16 vCPUs (Intel Xeon).", "rev-vdW-DF2 force constants of an adsorbate by finite differences in the DFT code, 2 runs (96 atoms): 521 to 956 s each on 16 vCPUs (AMD EPYC, Intel Xeon)."]}